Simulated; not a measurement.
{"step": "SiHCH3* → CH3* + SiH*", "face": "C54-TiSi₂(131)", "about": "Part of a network of reactions for the thermal atomic layer deposition of TiSi2 on itself. The slab was cut from the crystal at rev-vdW-DF2's lattice (a = 4.805, b = 8.267, c = 8.541 Å), and is 7.5 Å thick, with its lowest 50% of atoms held and Si and Ti outermost. In rev-vdW-DF2 its surface energy is 10% above that of the lowest face that was tried, (111), at chemical potentials midway between those of the film's equilibria with its two neighbouring solids. In rev-vdW-DF2's tests of this slab with Cl, CO and an adatom, a finer k-mesh than the energies' moved an energy of adsorption by up to 0.01 eV (0.8%), a wider cell (where the site was the same) by 0.008 eV (0.5%), and more held layers by 0.01 eV (0.7%), where the percentages are of those energies' mean size. By rev-vdW-DF2's static energies this ending would take up more Si even at the film's Si-poor limit, so a lone fragment here binds to a face that would probably be partly covered. The film is taken to be this form of the crystal, though it may grow in another, or be amorphous.", "method": "Plane-wave PAW DFT in our DFT code. rev-vdW-DF2 made the structures and vibrations, from starts that learned potentials proposed, and r²SCAN+rVV10, optB88-vdW and RPBE are single points on those structures. optB88-vdW is close kin to rev-vdW-DF2, so their agreement shows little, and RPBE has no dispersion, so it binds large fragments too weakly. A star marks what is adsorbed. Each fragment is alone in its cell on a clean face, where a film that grows is crowded and rough. Energies are electronic, with no zero-point energy unless they say so. The slab is Ti24Si48, with its lowest 36 atoms held, in a cell of 1.11 nm² by 25 Å, with a dipole correction. Its k-mesh is 2×2 shifted for structures and 3×3 shifted for energies, which are extrapolated from a Gaussian smearing of 0.2 eV. Each energy had a search for lower electronic states. rev-vdW-DF2's also tested for a magnet, and the other methods have spin only where it found one. Wavenumbers are with the slab held still, so by the reduced mass the stretch of a bond to one of its atoms is too low, by up to about half where that atom is much the lighter. Reactants and products are each at their lowest found, and apart, from runs that aren't among those timed here. Atoms count as bonded within 1.22 times the sum of their covalent radii plus 0.1 Å, and hollows of different stacking aren't told apart.", "search": "The learned potential PET-MAD began 18 scans and 40 guesses with the bonds half made, and refined the lowest, which it also tried at 24 other places. Another learned potential climbed from 32 copies of the lowest tops. DFT tried 3 of the lowest paths, and a lower one may exist. Moves between sites and conformers are taken to be faster than the step. One calculator jumped between all these structures, which is the likely cause of any warning on its trajectory's energy.", "known_errors": ["Against 15 barriers of small molecules on Ru, Rh, Ir and NiAl, derived from measurements (three are those of functionals that match molecular beams, one of them RPBE), the mean absolute error was 0.41 eV (46% of the mean size) in rev-vdW-DF2, 0.50 (55%) in r²SCAN+rVV10, 0.35 (39%) in optB88-vdW and 0.16 (18%) in RPBE. On average rev-vdW-DF2 put the 7 from the gas 0.56 eV (77%) too low, the 5 splittings on the surface 0.29 eV (31%) too low and the 3 recombinations 0.28 eV (22%) too high. In rev-vdW-DF2, 29 differences between them of over 0.2 eV (0.87 on average) were 58% off, and 86% had the right sign. So rev-vdW-DF2 missed our pass mark (0.2 eV and 25%, with differences under 50% off and 85% right in sign). RPBE met it. Trends between faces are barely tested. No measured case had a halogen, a precursor or a large ligand, or was on Mo or a silicide.", "A random 162 steps were searched again on PET-MAD alone, about three times as hard and from another seed. In rev-vdW-DF2 its top was over 0.1 eV lower (about 14% of a typical barrier) in 24, and that much higher in 11. Only 10 of the lower ones were converged saddles that lead to the products, and those were at most 0.5 eV lower.", "As a test of the program alone, VASP made r²SCAN+rVV10 single points on the same structures for 1099 steps of smaller fragments without spin. Its barriers differed from our DFT code's by a mean 0.004 eV (0.6% of their mean size), and by at most 0.03."], "outcome": "The top is a saddle that was converged on DFT's forces, with a negative curvature along its mode. DFT relaxations from its two sides gave the structures before and after it. Those could stop at 0.05 eV/Å, so either may be a shelf and no true minimum.", "top_above_the_reactants_eV": {"rev-vdW-DF2": 0.75, "r²SCAN+rVV10": 0.83, "optB88-vdW": 0.76, "RPBE": 0.93, "range": "0.18 eV, 22% of their mean size (0.08 eV without RPBE)"}, "reaction_energy_eV": {"rev-vdW-DF2": 0.22, "r²SCAN+rVV10": 0.29, "optB88-vdW": 0.22, "RPBE": 0.39, "range": "0.17 eV, 61% of their mean size (0.07 eV without RPBE)", "signs": "agree"}, "rates": {"about": "By transition-state theory, at kT/h over the highest in free energy of the top and the two sides, with no tunnelling, diffusion or count of equivalent paths. Where two fragments meet, a constant is per site, and is to be multiplied by both coverages. The adsorbate's atoms vibrate harmonically on a rigid slab, with imaginary modes and those under 50 cm⁻¹ raised to that, which understates the entropy of what is loosely bound.", "°C": [200, 300, 400], "forward": {"rev-vdW-DF2_zero_point_change_to_the_top_eV": -0.07, "rev-vdW-DF2_prefactor_over_the_top_at_300_°C_per_s": "2.7e+12", "log10_rate_constant_per_s": {"rev-vdW-DF2": [5.2, 6.5, 7.4], "r²SCAN+rVV10": [4.3, 5.8, 6.8], "optB88-vdW": [5.1, 6.4, 7.4], "RPBE": [3.3, 4.9, 6.1], "range": [1.9, 1.6, 1.3], "range_without_RPBE": [0.9, 0.7, 0.6]}}, "backward": {"rev-vdW-DF2_zero_point_change_to_the_top_eV": -0.03, "rev-vdW-DF2_prefactor_over_the_top_at_300_°C_per_s": "8.3e+12", "log10_rate_constant_per_s": {"rev-vdW-DF2": [7.6, 8.6, 9.3], "r²SCAN+rVV10": [7.5, 8.5, 9.2], "optB88-vdW": [7.5, 8.5, 9.2], "RPBE": [7.5, 8.5, 9.2], "range": [0.1, 0.1, 0.1], "range_without_RPBE": [0.1, 0.1, 0.1]}}}, "in_rev-vdW-DF2": {"apart": {"SiHCH3*": "Si to 3 Si and 2 Ti; H to 1 Ti", "CH3*": "C to 1 Si", "SiH*": "Si to 3 Si and 2 Ti; H to 1 Ti"}, "along_the_path": {"before": {"eV_against_the_top_on_the_structures_mesh": -0.65, "parting_C1–Si5_Å": 1.89, "bonded": "Si to 3 Si and 2 Ti; H to 1 Ti"}, "top": {"eV_against_the_top_on_the_structures_mesh": 0.0, "parting_C1–Si5_Å": 3.92, "bonded": "C to 1 Ti; H to 1 Ti; Si to 3 Si and 2 Ti"}, "after": {"eV_against_the_top_on_the_structures_mesh": -0.15, "parting_C1–Si5_Å": 4.27, "bonded": "C to 1 Si and 1 Ti; H to 1 Ti; Si to 3 Si and 2 Ti"}}, "at_the_top": {"bonds_to_the_slab_Å": {"C1–Ti(s)": [2.15], "H2–Ti(s)": [2.15], "Si5–Si(s)": [2.36, 2.38, 2.48], "Si5–Ti(s)": [2.76, 2.9]}, "own_bonds_Å": {"C1–H2": 1.14, "C1–H3": 1.1, "C1–H4": 1.1, "Si5–H6": 1.5}, "bader_charge_e": -0.73, "bader_charges_e": {"C1": -0.42, "H2": -0.04, "H3": 0.02, "H4": 0.03, "Si5": 0.3, "H6": -0.61}, "work_function_eV": {"clean": 4.38, "with_it": 4.38}, "d_band_centre_of_the_bonded_atoms_when_clean_eV": 0.95, "largest_move_of_a_slab_atom_Å": 0.2, "wavenumbers_cm-1": "47i 149 160 212 258 288 383 426 496 564 613 1148 1294 1395 2072 2632 2977 3037", "structure_Å": "C1 0.00 0.00 1.78; H2 -0.61 -0.89 2.13; H3 -0.47 0.92 2.16; H4 1.00 -0.11 2.22; Si5 -3.45 -1.71 1.07; H6 -3.32 -1.68 2.57; Ti(s) -0.92 -0.80 0.01; Si(s) -2.30 -2.91 -0.61; Si(s) -5.30 -1.57 -0.57; Si(s) -3.52 0.38 -0.05; Ti(s) -4.55 -3.97 -0.09"}}, "run_times": ["a search for a fragment's poses with the learned potential PET-MAD (78 atoms): 210 s on 16 vCPUs (AMD EPYC).", "a search for a step's saddles with the learned potential PET-MAD (78 atoms): 1,079 s on 16 vCPUs (Intel Xeon).", "rev-vdW-DF2 search for a saddle and its ends in our DFT code, with the learned potential PET-MAD choosing the steps, 2 runs (78 atoms): 571 to 1,177 s each on 16 vCPUs (AMD EPYC).", "rev-vdW-DF2 relaxation of a slab in our DFT code (72 atoms): 31 s on 16 vCPUs (AMD EPYC).", "rev-vdW-DF2 single point on a slab in our DFT code, with a search for lower electronic states, 3 runs (72 to 78 atoms): 14 to 344 s each on 16 vCPUs (AMD EPYC).", "r²SCAN+rVV10 single point on a slab in our DFT code, with a search for lower electronic states, 2 runs (72 to 78 atoms): 104 to 130 s each on 16 vCPUs (AMD EPYC).", "optB88-vdW single point on a slab in our DFT code, with a search for lower electronic states, 2 runs (72 to 78 atoms): 31 to 35 s each on 16 vCPUs (AMD EPYC).", "RPBE single point on a slab in our DFT code, with a search for lower electronic states, 2 runs (72 to 78 atoms): 36 to 40 s each on 16 vCPUs (AMD EPYC, Intel Xeon).", "searches for saddles and their ends with a learned potential, and not DFT (78 atoms): 25 s on one shared H100.", "rev-vdW-DF2 force constants of an adsorbate by finite differences in our DFT code (78 atoms): 357 s on 16 vCPUs (AMD EPYC)."]}